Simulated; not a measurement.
{"formula": "Ag2Te", "space_group": "P2_1/c", "property": "permittivity and refractive index", "units": {}, "notes": ["The starting structure is a measured one from the Crystallography Open Database, with 12 atoms in the primitive cell.", "A method without structure_from relaxed the crystal itself. Its time sums all of its runs on this crystal, with any search of magnetic orders. A method with structure_from starts from that ground state, whose runs its time leaves out, and so does one with relaxed_again_from, which then relaxes the crystal by its own method. Runs on elements and free atoms, which many crystals share, are mostly left out too. Machines differ, so like runs' times can differ severalfold. K-points are counted before symmetry."], "calculated": {"GGAs": [{"method": "BLYP", "program": "dft", "structure_from": "BLYP", "calculation": "the dielectric response", "qualified_as": {"refractive index": "of the electrons alone, at long wavelengths", "birefringence": "of the electrons alone, at long wavelengths; in size"}, "caution": "Some of these results are doubtful; see the notes after them.", "values": {"static permittivity": 3.35, "electronic permittivity": 3.2, "refractive index": 1.79, "birefringence": 0.599}, "details": {"static permittivity": "a mean over directions, with 2.41 along a, 3.78 across it in the plane of a and b, and 3.87 normal to that of the calculated P2_1/c cell", "electronic permittivity": "a mean over directions, with 2.36 along a, 3.56 across it in the plane of a and b, and 3.68 normal to that of the calculated P2_1/c cell", "refractive index": "a mean over directions, with 1.54 along a, 1.89 across it in the plane of a and b, and 1.92 normal to that of the calculated P2_1/c cell"}, "vCPU_hours": 1.7, "longest_run": "BLYP DFPT Γ-point phonons, permittivity and Born charges with their ground state (12 atoms, 24 k-points, 192-point k-mesh for the field's response in a reduced basis, cell with vacuum): 6.4 min on 16 vCPUs (AMD EPYC)", "notes_on_the_results": {"notes": ["Its relaxation moved far from the starting structure, so its bonding may differ from the real crystal's."]}}]}, "without_a_value": [{"methods": ["the dielectric response, on r²SCAN", "the electrons' response (functional: pbesol), on r²SCAN", "the electrons' response (functional: r2scan), on r²SCAN", "the electrons' response (functional: hse06), on r²SCAN"], "why": "Our set-up doesn't run it: A permittivity needs an insulator, and this crystal has no gap, or almost none. That goes by its ground state in r²SCAN, and not by the real crystal."}, {"methods": ["the dielectric response, on HSE06"], "why": "Our set-up doesn't run it: A permittivity needs an insulator, and this crystal has no gap, or almost none. That goes by its ground state in HSE06, and not by the real crystal."}, {"methods": ["the dielectric response, on HSE06+D3"], "why": "Our set-up doesn't run it: A permittivity needs an insulator, and this crystal has no gap, or almost none. That goes by its ground state in HSE06+D3, and not by the real crystal."}, {"methods": ["the dielectric response, on HSEsol"], "why": "Our set-up doesn't run it: A permittivity needs an insulator, and this crystal has no gap, or almost none. That goes by its ground state in HSEsol, and not by the real crystal."}, {"methods": ["the dielectric response, on PBE0", "the dielectric response, on r²SCANh", "the dielectric response, on r²SCAN0"], "why": "It gave no result. The electrons, or their response, did not reach self-consistency."}, {"methods": ["the dielectric response, on B3LYP"], "why": "It gave no result. It stopped with an error."}, {"methods": ["the dielectric response, on LDA"], "why": "Our set-up doesn't run it: A permittivity needs an insulator, and this crystal has no gap, or almost none. That goes by its ground state in LDA, and not by the real crystal."}, {"methods": ["the dielectric response, on PBEsol"], "why": "Our set-up doesn't run it: A permittivity needs an insulator, and this crystal has no gap, or almost none. That goes by its ground state in PBEsol, and not by the real crystal."}, {"methods": ["the dielectric response, on RPBE"], "why": "Our set-up doesn't run it: A permittivity needs an insulator, and this crystal has no gap, or almost none. That goes by its ground state in RPBE, and not by the real crystal."}, {"methods": ["the dielectric response, on revPBE"], "why": "Our set-up doesn't run it: A permittivity needs an insulator, and this crystal has no gap, or almost none. That goes by its ground state in revPBE, and not by the real crystal."}, {"methods": ["the dielectric response, on revPBE+D3"], "why": "Our set-up doesn't run it: A permittivity needs an insulator, and this crystal has no gap, or almost none. That goes by its ground state in revPBE+D3, and not by the real crystal."}, {"methods": ["the dielectric response, on r²SCAN+rVV10"], "why": "Our set-up doesn't run it: A permittivity needs an insulator, and this crystal has no gap, or almost none. That goes by its ground state in r²SCAN+rVV10, and not by the real crystal."}, {"methods": ["the dielectric response, on r²SCAN+D3"], "why": "Our set-up doesn't run it: A permittivity needs an insulator, and this crystal has no gap, or almost none. That goes by its ground state in r²SCAN+D3, and not by the real crystal."}, {"methods": ["the dielectric response, on r²SCAN+D4"], "why": "Our set-up doesn't run it: A permittivity needs an insulator, and this crystal has no gap, or almost none. That goes by its ground state in r²SCAN+D4, and not by the real crystal."}, {"methods": ["the dielectric response, on PBE"], "why": "Our set-up doesn't run it: A permittivity needs an insulator, and this crystal has no gap, or almost none. That goes by its ground state in PBE, and not by the real crystal."}, {"methods": ["the dielectric response, on PBE+D3"], "why": "Our set-up doesn't run it: A permittivity needs an insulator, and this crystal has no gap, or almost none. That goes by its ground state in PBE+D3, and not by the real crystal."}, {"methods": ["an absorption spectrum", "an absorption spectrum (gap: G0W0)", "an absorption spectrum (gap: own)"], "why": "Our set-up doesn't run it: This spectrum is an insulator's, and the crystal has no gap. That goes by its ground state in HSE06, and not by the real crystal."}, {"methods": ["an absorption spectrum with spin–orbit coupling, on r²SCAN"], "why": "Our set-up doesn't run it: This spectrum is an insulator's, and the crystal has no gap. That goes by its ground state in r²SCAN, and not by the real crystal."}]}